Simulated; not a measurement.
{"material": "amorphous SiO₂/largely crystalline HfO₂ with an oxide layer of 50% Rb and 50% Ta", "family": "dipole layers between amorphous silica and largely crystalline hafnia", "design": {"dopant": "Rb", "codopant": "Ta", "share": 50}, "added_cations_1e14_per_cm2": {"Rb": 3.63, "Ta": 3.63}, "method": "Learned potentials made this structure. NEP89 quenched the two films, and PET-MAD relaxed them, and then, with every mass set to 25 u, melted the middle of the stack at 5000 K, held it at 3200 K for 4.5 ps, cooled it to 1400 K in 9 ps and then to 100 K, and relaxed it. r²SCAN at 500 eV (PAW, Γ point, dipole correction) then relaxed it for up to 12 steps, towards 0.12 eV/Å. Atoms tagged 0 stayed where the potentials put them, and those tagged 2 moved as one body. The undoped stacks' and crystalline oxides' values were calculated beforehand in the DFT code, with the same PAW files. A threshold shift is the vacuum step of a blank, which is the same stack with a layer of HfO₂, less this stack's.", "check_against_measurements": "This method missed its check: for six elements, differences between mean shifts were 0.32 V off, where 0.25 was allowed and predicting no change gives 0.44. That supports a large change's direction, and not its size. The other quantities are unchecked. No measured shift was compared for Rb.", "limits": "There is no silicon channel, gate metal or fixed charge, and the layer was put at the interface by hand. The potentials have no explicit long-range electrostatics. PET-MAD's energies favour large dipoles more than r²SCAN's do, so it probably exaggerates differences between layers. The slab's free faces can set its gap. The melt's height is fixed by an assumed volume for each oxide, which the added thickness mostly repeats.", "note": "This is one small glass. Its step scatters from glass to glass by 0.6 to 1.2 V, depending on the layer, so only the mean of many is a prediction. A state's shares are as the DFT code divides it among the atoms, and another division would give other shares.", "zero_of_the_shifts": "The blank only adds HfO₂ to HfO₂, which should shift nothing, yet its vacuum step lies 0.26 ± 0.05 V from that of the stack with no layer, for an unknown cause. So the zero of these shifts is unsure by about that much, and those from the blank were mostly more negative than the measured ones.", "threshold_shift_of_all_cells_V": {"mean": -1.18, "standard_error": 0.084, "cells": 128, "mean_from_the_stack_with_no_layer": -0.916}, "r2SCAN": {"vacuum_step_hafnia_less_silica_eV": -0.53, "slab_gap_eV": 4.13, "highest_filled_state_shares": {"Si": 0.0, "O": 0.94, "Hf": 0.03, "Rb": 0.01, "Ta": 0.01}, "lowest_empty_state_shares": {"Si": 0.02, "O": 0.35, "Hf": 0.03, "Rb": 0.02, "Ta": 0.59}, "threshold_shift_V": -0.998, "largest_force_left_eV_per_angstrom": 0.221, "dopants": {"Rb": {"effective_coordination_number": 5.99, "oxygen_bond_angstrom": 2.918, "share_of_its_oxygens_on_Si": 0.35, "share_of_its_oxygens_on_Hf": 0.45}, "Ta": {"effective_coordination_number": 4.83, "oxygen_bond_angstrom": 1.943, "share_of_its_oxygens_on_Si": 0.3, "share_of_its_oxygens_on_Hf": 0.5}}, "Si_O_Si_bridges": 45, "oxygens_on_one_Si": 6, "O_O_bonds": 0}, "structure_from_the_learned_potentials": {"cell_angstrom": [10.5, 10.5, 29.0], "elements": "Si O O O O O O O O O Si O Si O O Si Si Si O O O O Si O O O O O Si O O Si O O O Si Si O O O O O O O O Si O Si O O Si Si Si O Si Si Si Si O O Si O O Si O O O Si O O Si O O O Hf Hf Hf O O Hf Hf O O O O Hf O O O Hf O O Hf O O O Hf O O Hf Hf Hf O Hf O O O O Hf O Hf O O O Hf Hf O O O O Hf O Hf O Hf O O O O Hf O O O O O O O Hf O O O O Hf Hf Rb O Ta O Ta Ta Ta O O O O O O Rb O O Rb O Rb O", "tags": "10111111100010110000100100100100111111000100100010111111100011001100011121121111111122221112121212122121122122222111212221212212122211211121122211111111111111111111", "positions_angstrom": [[6.997, 0.29, 13.729], [1.604, 3.578, 8.416], [9.01, 1.698, 9.264], [10.124, 3.717, 10.314], [7.668, 5.501, 11.87], [8.132, 9.764, 9.711], [7.308, 0.059, 12.134], [5.671, 4.764, 10.337], [5.573, 9.583, 10.381], [5.848, 6.997, 8.778], [1.526, 3.075, 6.882], [8.261, 9.441, 5.151], [9.126, 2.494, 10.639], [1.726, 1.472, 6.817], [0.436, 7.771, 14.202], [0.385, 7.919, 12.621], [8.939, 3.014, 5.797], [4.393, 4.19, 6.824], [9.164, 0.213, 7.274], [5.529, 4.785, 5.766], [4.0, 1.167, 10.236], [5.599, 0.946, 5.98], [9.341, 0.075, 5.657], [0.015, 9.49, 12.359], [7.541, 5.536, 7.336], [2.897, 3.779, 6.219], [1.986, 9.766, 16.002], [0.413, 10.182, 5.395], [8.28, 0.438, 8.595], [1.845, 7.465, 12.002], [4.138, 5.215, 8.057], [7.196, 8.347, 5.783], [1.552, 5.299, 10.485], [7.32, 8.039, 11.542], [0.554, 10.224, 9.91], [0.494, 0.231, 11.446], [1.56, 9.168, 9.198], [5.918, 3.839, 12.946], [1.435, 9.415, 7.635], [3.192, 10.084, 5.747], [8.231, 4.339, 5.094], [9.927, 1.458, 11.656], [5.116, 2.912, 7.52], [6.744, 0.899, 8.31], [8.375, 6.706, 9.556], [7.1, 5.345, 5.776], [7.702, 2.66, 6.821], [7.386, 6.855, 8.279], [3.016, 9.337, 9.867], [7.171, 6.848, 5.096], [1.198, 3.845, 9.955], [4.856, 5.841, 9.394], [3.05, 1.737, 11.451], [7.681, 3.032, 11.119], [4.335, 10.221, 9.583], [8.314, 6.805, 11.187], [7.081, 9.515, 10.935], [1.708, 10.411, 6.378], [7.702, 8.119, 7.313], [9.097, 1.572, 5.006], [6.663, 4.248, 11.583], [3.742, 6.616, 10.29], [4.488, 10.1, 7.976], [6.295, 1.896, 7.118], [9.764, 7.038, 11.851], [1.973, 0.613, 11.985], [5.653, 8.899, 5.801], [4.717, 10.113, 6.367], [10.487, 3.394, 6.308], [2.073, 2.833, 10.811], [2.144, 6.764, 10.554], [1.269, 7.607, 9.468], [4.68, 6.019, 23.994], [1.136, 6.115, 20.215], [5.088, 5.989, 18.822], [6.119, 9.522, 22.467], [10.428, 2.532, 18.536], [3.704, 2.514, 20.051], [1.137, 9.471, 20.323], [7.772, 0.824, 19.842], [2.513, 7.826, 19.81], [7.894, 9.745, 14.573], [6.382, 2.608, 20.312], [6.391, 5.947, 20.394], [2.239, 6.021, 23.943], [0.869, 2.522, 22.462], [9.931, 9.521, 23.994], [5.004, 0.772, 22.176], [3.976, 7.697, 18.317], [5.154, 2.63, 18.6], [8.891, 9.544, 20.084], [10.253, 7.772, 22.179], [5.335, 9.334, 18.526], [5.006, 7.77, 22.181], [0.154, 6.271, 16.509], [10.255, 4.272, 22.178], [10.272, 9.559, 18.586], [2.239, 2.522, 23.935], [9.167, 0.825, 18.258], [8.785, 4.27, 23.571], [6.122, 2.521, 22.472], [7.816, 4.248, 19.835], [9.931, 6.021, 23.994], [7.813, 7.729, 19.902], [5.315, 3.152, 15.73], [5.005, 4.27, 22.18], [2.28, 0.769, 21.98], [3.649, 6.042, 20.221], [0.87, 6.022, 22.468], [2.239, 9.525, 23.941], [3.532, 4.269, 23.568], [7.49, 2.524, 23.95], [7.533, 4.267, 21.987], [6.219, 0.852, 18.523], [2.526, 4.301, 19.863], [10.376, 5.943, 18.481], [7.532, 0.777, 21.987], [1.175, 4.308, 18.388], [7.532, 7.771, 21.986], [4.68, 9.52, 23.991], [3.533, 0.77, 23.566], [8.926, 2.527, 20.069], [6.119, 6.02, 22.47], [3.706, 1.113, 17.907], [3.534, 7.77, 23.569], [7.489, 9.525, 23.941], [6.393, 9.438, 20.27], [2.282, 4.273, 21.982], [1.137, 2.508, 20.252], [8.784, 7.771, 23.57], [9.933, 2.52, 23.991], [10.253, 0.771, 22.176], [6.417, 7.548, 18.48], [1.172, 7.917, 18.204], [4.68, 2.519, 23.994], [3.687, 9.635, 19.852], [1.229, 0.611, 18.394], [2.558, 0.783, 19.894], [7.49, 6.022, 23.943], [0.897, 2.237, 16.571], [8.924, 6.003, 19.992], [2.282, 7.771, 21.985], [0.87, 9.521, 22.466], [8.785, 0.771, 23.57], [10.054, 0.963, 14.541], [6.414, 4.309, 18.35], [2.363, 1.013, 16.511], [6.412, 9.39, 16.798], [1.133, 7.842, 16.014], [5.211, 2.318, 14.125], [8.049, 8.664, 16.222], [3.901, 4.35, 18.291], [8.965, 7.858, 18.175], [7.69, 7.091, 15.528], [7.238, 1.854, 14.102], [5.39, 0.295, 13.997], [9.198, 4.201, 18.185], [7.874, 4.413, 15.534], [3.338, 1.687, 15.12], [2.728, 7.114, 15.715], [2.478, 4.459, 15.683], [9.954, 9.266, 16.456], [4.67, 8.114, 14.147], [3.881, 2.331, 12.654]]}, "structure_after_r2SCAN": {"cell_angstrom": [10.5, 10.5, 29.0], "elements": "Si O O O O O O O O O Si O Si O O Si Si Si O O O O Si O O O O O Si O O Si O O O Si Si O O O O O O O O Si O Si O O Si Si Si O Si Si Si Si O O Si O O Si O O O Si O O Si O O O Hf Hf Hf O O Hf Hf O O O O Hf O O O Hf O O Hf O O O Hf O O Hf Hf Hf O Hf O O O O Hf O Hf O O O Hf Hf O O O O Hf O Hf O Hf O O O O Hf O O O O O O O Hf O O O O Hf Hf Rb O Ta O Ta Ta Ta O O O O O O Rb O O Rb O Rb O", "tags": "10111111100010110000100100100100111111000100100010111111100011001100011121121111111122221112121212122121122122222111212221212212122211211121122211111111111111111111", "positions_angstrom": [[7.086, 0.271, 13.675], [1.604, 3.578, 8.416], [8.97, 1.711, 9.278], [10.152, 3.716, 10.302], [7.679, 5.554, 11.887], [8.138, 9.733, 9.668], [7.36, 0.103, 12.059], [5.648, 4.807, 10.385], [5.558, 9.665, 10.39], [5.848, 6.997, 8.778], [1.526, 3.075, 6.882], [8.261, 9.441, 5.151], [9.12, 2.528, 10.638], [1.726, 1.472, 6.817], [0.315, 7.859, 14.087], [0.379, 7.991, 12.52], [8.939, 3.014, 5.797], [4.393, 4.19, 6.824], [9.164, 0.213, 7.274], [5.529, 4.785, 5.766], [3.918, 1.238, 10.059], [5.599, 0.946, 5.98], [9.341, 0.075, 5.657], [0.082, 9.559, 12.226], [7.541, 5.536, 7.336], [2.897, 3.779, 6.219], [1.934, 10.06, 15.584], [0.413, 10.182, 5.395], [8.28, 0.438, 8.595], [1.844, 7.473, 11.983], [4.138, 5.215, 8.057], [7.196, 8.347, 5.783], [1.464, 5.398, 10.366], [7.267, 8.056, 11.492], [0.627, 10.417, 9.846], [0.55, 0.352, 11.407], [1.559, 9.254, 9.205], [5.99, 3.941, 13.028], [1.435, 9.415, 7.635], [3.192, 10.084, 5.747], [8.231, 4.339, 5.094], [9.94, 1.525, 11.66], [5.116, 2.912, 7.52], [6.744, 0.899, 8.31], [8.375, 6.695, 9.541], [7.1, 5.345, 5.776], [7.702, 2.66, 6.821], [7.386, 6.855, 8.279], [3.02, 9.349, 9.884], [7.171, 6.848, 5.096], [1.22, 3.896, 9.949], [4.842, 5.856, 9.394], [3.137, 1.83, 11.373], [7.684, 3.098, 11.119], [4.318, 10.254, 9.566], [8.298, 6.848, 11.162], [7.08, 9.546, 10.896], [1.708, 10.411, 6.378], [7.702, 8.119, 7.313], [9.097, 1.572, 5.006], [6.673, 4.304, 11.606], [3.706, 6.643, 10.244], [4.488, 10.1, 7.976], [6.295, 1.896, 7.118], [9.757, 7.109, 11.762], [2.016, 0.772, 11.952], [5.653, 8.899, 5.801], [4.717, 10.113, 6.367], [10.487, 3.394, 6.308], [2.205, 3.046, 10.875], [2.112, 6.829, 10.511], [1.198, 7.719, 9.498], [4.895, 6.293, 23.642], [1.368, 6.405, 19.886], [5.326, 6.308, 18.401], [6.334, 9.796, 22.115], [10.66, 2.801, 18.26], [3.923, 2.754, 19.472], [1.33, 9.728, 19.986], [7.99, 1.118, 19.51], [2.751, 8.105, 19.478], [7.969, 9.672, 14.426], [6.612, 2.892, 19.937], [6.58, 6.301, 19.999], [2.454, 6.295, 23.591], [1.084, 2.796, 22.11], [10.146, 9.795, 23.642], [5.219, 1.046, 21.824], [4.247, 8.024, 17.982], [5.434, 2.926, 18.009], [9.072, 9.799, 19.715], [10.468, 8.046, 21.827], [5.475, 9.751, 18.166], [5.22, 8.044, 21.828], [0.386, 6.435, 16.293], [10.47, 4.546, 21.826], [10.466, 9.817, 18.266], [2.454, 2.796, 23.583], [9.414, 1.11, 17.948], [9.0, 4.544, 23.219], [6.337, 2.795, 22.12], [8.016, 4.492, 19.513], [10.146, 6.295, 23.642], [8.008, 7.973, 19.586], [5.59, 2.984, 15.857], [5.22, 4.544, 21.828], [2.495, 1.043, 21.628], [3.888, 6.315, 19.817], [1.085, 6.296, 22.116], [2.454, 9.799, 23.588], [3.748, 4.543, 23.216], [7.705, 2.798, 23.598], [7.748, 4.541, 21.635], [6.501, 1.156, 18.151], [2.816, 4.552, 19.496], [10.565, 6.173, 18.26], [7.747, 1.051, 21.635], [1.421, 4.541, 18.097], [7.746, 8.045, 21.634], [4.895, 9.794, 23.639], [3.748, 1.044, 23.213], [9.167, 2.798, 19.775], [6.334, 6.294, 22.118], [3.971, 1.021, 17.528], [3.749, 8.044, 23.217], [7.704, 9.799, 23.588], [6.581, 9.7, 19.901], [2.498, 4.547, 21.629], [1.386, 2.744, 19.94], [8.999, 8.045, 23.218], [10.148, 2.794, 23.639], [10.468, 1.045, 21.824], [6.782, 7.9, 17.957], [1.439, 8.246, 17.855], [4.895, 2.793, 23.642], [3.898, 9.87, 19.64], [1.464, 0.856, 18.074], [2.804, 1.03, 19.569], [7.705, 6.296, 23.59], [1.091, 2.474, 16.286], [9.122, 6.217, 19.779], [2.497, 8.045, 21.633], [1.084, 9.795, 22.114], [9.0, 1.045, 23.218], [10.031, 1.025, 14.529], [6.671, 4.615, 17.967], [2.497, 1.185, 16.241], [6.408, 9.701, 16.386], [1.242, 8.054, 15.768], [5.338, 2.32, 14.096], [8.004, 8.65, 16.22], [4.153, 4.693, 17.867], [9.273, 7.943, 17.974], [7.629, 7.147, 15.378], [7.34, 1.845, 14.02], [5.465, 0.34, 13.92], [9.427, 4.453, 17.9], [8.148, 4.531, 15.278], [3.481, 1.993, 14.884], [2.838, 7.417, 15.313], [2.525, 4.727, 15.362], [9.934, 9.401, 16.247], [5.062, 8.022, 13.91], [4.194, 2.269, 12.453]]}, "run_times": ["melt and quench of 2 cells with the learned potential PET-MAD, 64 runs (164 atoms): 2,657 to 6,683 s each on 4 vCPUs (AMD EPYC, Intel Xeon).", "r²SCAN relaxation, 128 runs (164 atoms): 102 to 1,099 s each on 16 vCPUs (AMD EPYC, Intel Xeon).", "HSE06 single point, 4 runs (164 atoms): 450 to 1,037 s each on 16 vCPUs (AMD EPYC, Intel Xeon)."]}